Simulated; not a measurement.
{"material": "amorphous HfTiO₄ on InAs", "family": "amorphous insulators on silicon, germanium and other cubic channels", "design": {"channel": "InAs", "host": "Ti", "guest": "Hf", "share": 0.5, "nitrogen": 0}, "what": "one periodic stack of amorphous HfTiO₄ and InAs(001), with two interfaces", "formula": "Hf25In48Ti25As40O112", "method": "A stack is periodic, with two abrupt interfaces on InAs(001), and has no native oxide, interlayer, hydrogen or fixed charge. Both of the channel's faces end in In. The insulator has just enough extra anions to take the electrons of the faces' cut bonds. The insulator was melted and quenched between the faces by the learned potential PET-MAD, with every mass set to 25 u, under restraints that keep the channel whole, its back bonds free of anions, the anions apart and the film unpolarised. Then r²SCAN relaxed it for up to about eight steps at one k-point, with the channel's inner planes held, and lined up the two sides by the potentials at their atoms. The insulator's edges are medians over 6 cells of the glass alone, which PET-MAD quenched and r²SCAN relaxed. They are from PBE0 with 1/ε∞ of exact exchange, in one snapshot of PET-MAD's zero-point and 300 K vibrations. The channel's edges are HSE06's at r²SCAN's lattice, with the valence edge raised as spin–orbit coupling raises r²SCAN's. The code is our DFT code, but for the channel's lattice and spin–orbit shift and the glass's ε∞, which are VASP's.", "check_against_measurements": {"summary": "This method failed its check, against internal photoemission from one group on 12 channels and photoemission from seven groups on silicon. Between channels, a change in the insulator's conduction edge over the channel's valence edge was 0.68 eV off (root mean square), where 0.5 was allowed and predicting no change gives 0.70. A change of insulator was 0.69 eV off for electrons, against 0.64, and 0.87 for holes, against 0.92. Without silica, both were about twice as far off as predicting no change. Against internal photoemission, the conduction edges of insulators other than silica lay 0.5 eV too low on silicon, on average, and 0.5 eV too high on germanium. Barriers for holes were 0.7 eV too high on average, and Al₂O₃'s and HfO₂'s on silicon 0.9 to 2.3 eV too high. Nine of the alloy channels weren't compared, SiGe among them. The channel's gap, which the barrier for electrons subtracts, is unchecked, as are the density, the permittivity and the bonds.", "properties": {}}, "caveats": ["The potential feels no long-range field, and it sets where the ions near the interface end up, and so the interface's dipole. Melting eight pairs again in r²SCAN moved their mean barriers by up to 0.7 eV, and the standard errors leave that out.", "A stack has a gap if r²SCAN gives it over 0.3 eV at its one k-point. The others are averaged in, and the mean is unsound if they are the majority.", "By our own rule, a cell is partly crystallised if its cations' strongest Bragg peak is over half a perfect crystal's. Glassy ones have 0.15 to 0.4 of it, and some lie between.", "The hybrid's gaps of these glasses can miss those of real films by about 2 eV either way. Silica's is 9.9 eV against a measured 8.9 (Afanas'ev and Stesmans, 2000)."], "this_stack": {"electron_barrier_ev": 2.456, "hole_barrier_ev": 2.438, "r2scan_gap_at_one_k_point_ev": 1.325}, "mean_of_all_stacks": {"electron_barrier_ev": 2.378, "hole_barrier_ev": 2.516, "percent_with_a_gap": 100.0}, "partly_crystallised": false, "strongest_bragg_peak_of_the_cations": 0.227, "mean_atom_of_the_channel_faces": {"bonds_to_insulator_anions": 2.312, "bonds_to_insulator_cations": 0.188, "bonds_along_the_face": 0.0, "share_with_under_four_bonds": 0.0}, "largest_force_left_ev_angstrom": 0.308, "quench_ps": 14.4, "structure_from_learned_potential": {"lattice_angstrom": [[12.219, 0.0, 0.0], [0.0, 12.219, 0.0], [0.0, 0.0, 32.572]], "sites_fractional": [["In", 0.0372, 0.0159, 0.459], ["In", 0.2502, 0.252, 0.4594], ["In", 0.0042, 0.5133, 0.4596], ["In", 0.2475, 0.7175, 0.4731], ["In", 0.5149, 0.0312, 0.4811], ["In", 0.7933, 0.284, 0.4708], ["In", 0.5413, 0.5181, 0.4778], ["In", 0.7426, 0.7545, 0.4649], ["As", 0.1246, 0.38, 0.4161], ["As", 0.3875, 0.1233, 0.4229], ["As", 0.1395, 0.8619, 0.4208], ["As", 0.39, 0.6147, 0.4273], ["As", 0.6372, 0.3805, 0.4252], ["As", 0.8808, 0.1303, 0.424], ["As", 0.6164, 0.8913, 0.4259], ["As", 0.8684, 0.6328, 0.4184], ["In", 0.9993, 0.2506, 0.3731], ["In", 0.2556, 0.9999, 0.3754], ["In", 0.0026, 0.7546, 0.374], ["In", 0.2588, 0.506, 0.3749], ["In", 0.5067, 0.2557, 0.3763], ["In", 0.7493, 0.0026, 0.3766], ["In", 0.4999, 0.7534, 0.378], ["In", 0.7485, 0.5008, 0.3735], ["As", 0.125, 0.125, 0.3282], ["As", 0.375, 0.375, 0.3282], ["As", 0.125, 0.625, 0.3282], ["As", 0.375, 0.875, 0.3282], ["As", 0.625, 0.125, 0.3282], ["As", 0.875, 0.375, 0.3282], ["As", 0.625, 0.625, 0.3282], ["As", 0.875, 0.875, 0.3282], ["In", 0.0, 0.0, 0.2813], ["In", 0.25, 0.25, 0.2813], ["In", 0.0, 0.5, 0.2813], ["In", 0.25, 0.75, 0.2813], ["In", 0.5, 0.0, 0.2813], ["In", 0.75, 0.25, 0.2813], ["In", 0.5, 0.5, 0.2813], ["In", 0.75, 0.75, 0.2813], ["As", 0.125, 0.375, 0.2345], ["As", 0.375, 0.125, 0.2345], ["As", 0.125, 0.875, 0.2345], ["As", 0.375, 0.625, 0.2345], ["As", 0.625, 0.375, 0.2345], ["As", 0.875, 0.125, 0.2345], ["As", 0.625, 0.875, 0.2345], ["As", 0.875, 0.625, 0.2345], ["In", 0.0, 0.25, 0.1876], ["In", 0.25, 0.0, 0.1876], ["In", 0.0, 0.75, 0.1876], ["In", 0.25, 0.5, 0.1876], ["In", 0.5, 0.25, 0.1876], ["In", 0.75, 0.0, 0.1876], ["In", 0.5, 0.75, 0.1876], ["In", 0.75, 0.5, 0.1876], ["As", 0.125, 0.125, 0.1407], ["As", 0.375, 0.375, 0.1407], ["As", 0.125, 0.625, 0.1407], ["As", 0.375, 0.875, 0.1407], ["As", 0.625, 0.125, 0.1407], ["As", 0.875, 0.375, 0.1407], ["As", 0.625, 0.625, 0.1407], ["As", 0.875, 0.875, 0.1407], ["In", 0.0063, 0.9982, 0.093], ["In", 0.2583, 0.2428, 0.0932], ["In", 0.0051, 0.4971, 0.0956], ["In", 0.2547, 0.7542, 0.0909], ["In", 0.4918, 0.005, 0.0909], ["In", 0.7528, 0.2419, 0.0941], ["In", 0.5014, 0.5002, 0.0948], ["In", 0.7525, 0.7458, 0.0945], ["As", 0.1305, 0.3727, 0.0495], ["As", 0.3869, 0.1424, 0.0384], ["As", 0.1504, 0.9048, 0.0433], ["As", 0.4045, 0.6425, 0.0473], ["As", 0.6272, 0.3714, 0.0487], ["As", 0.882, 0.1261, 0.0457], ["As", 0.6343, 0.8792, 0.0468], ["As", 0.8917, 0.6318, 0.0492], ["In", 0.9974, 0.2658, 0.9993], ["In", 0.2235, 0.0828, 0.9878], ["In", 0.0294, 0.7637, 0.0069], ["In", 0.2641, 0.5106, 0.0156], ["In", 0.5265, 0.2739, 0.9868], ["In", 0.7934, 0.9684, 0.0028], ["In", 0.5453, 0.7576, 0.9907], ["In", 0.7798, 0.483, 0.0119], ["O", 0.3314, 0.4947, 0.5921], ["O", 0.8006, 0.3496, 0.798], ["O", 0.8758, 0.4112, 0.5919], ["O", 0.4811, 0.6229, 0.6069], ["Hf", 0.6288, 0.5949, 0.9118], ["Hf", 0.7998, 0.3979, 0.921], ["O", 0.9416, 0.7264, 0.8659], ["O", 0.304, 0.8653, 0.4991], ["Hf", 0.8809, 0.2558, 0.8378], ["O", 0.4329, 0.7383, 0.5481], ["O", 0.0127, 0.0675, 0.6721], ["O", 0.0908, 0.5124, 0.9248], ["O", 0.8617, 0.5759, 0.9136], ["O", 0.0897, 0.1598, 0.9676], ["O", 0.4738, 0.0008, 0.6923], ["O", 0.2584, 0.6368, 0.5357], ["O", 0.7633, 0.3615, 0.669], ["O", 0.3616, 0.8541, 0.8618], ["O", 0.8303, 0.8858, 0.895], ["O", 0.6979, 0.3034, 0.5199], ["O", 0.8385, 0.1026, 0.8243], ["O", 0.499, 0.9461, 0.5406], ["Ti", 0.7638, 0.8454, 0.6271], ["Hf", 0.6623, 0.8857, 0.9114], ["Ti", 0.3003, 0.1738, 0.7846], ["O", 0.2842, 0.7159, 0.9232], ["Ti", 0.1897, 0.926, 0.6171], ["O", 0.9209, 0.392, 0.4954], ["Hf", 0.0095, 0.9246, 0.702], ["O", 0.6328, 0.6612, 0.4983], ["O", 0.6716, 0.2941, 0.9447], ["Hf", 0.4952, 0.4514, 0.6016], ["O", 0.8732, 0.5709, 0.7336], ["O", 0.9954, 0.4255, 0.7666], ["O", 0.1136, 0.4422, 0.8444], ["O", 0.5008, 0.6566, 0.9434], ["Ti", 0.3595, 0.1425, 0.5729], ["O", 0.8235, 0.228, 0.8971], ["O", 0.3506, 0.8676, 0.7574], ["O", 0.0355, 0.7238, 0.941], ["O", 0.0729, 0.536, 0.6923], ["O", 0.851, 0.1801, 0.6214], ["O", 0.5362, 0.9107, 0.8148], ["Ti", 0.2319, 0.5695, 0.8299], ["O", 0.7053, 0.7504, 0.9475], ["Ti", 0.7817, 0.3152, 0.6187], ["O", 0.529, 0.5079, 0.5406], ["O", 0.5263, 0.1429, 0.9403], ["O", 0.6616, 0.8144, 0.5759], ["O", 0.9237, 0.5728, 0.8159], ["O", 0.8022, 0.8526, 0.8071], ["O", 0.4862, 0.6884, 0.8615], ["O", 0.7018, 0.715, 0.8731], ["Ti", 0.8597, 0.6076, 0.591], ["O", 0.1756, 0.9069, 0.8092], ["O", 0.7279, 0.5827, 0.7965], ["Hf", 0.0878, 0.8118, 0.8485], ["O", 0.6526, 0.0841, 0.5154], ["O", 0.227, 0.1082, 0.8317], ["O", 0.1534, 0.8989, 0.8919], ["Hf", 0.2727, 0.3822, 0.5533], ["O", 0.1474, 0.133, 0.4875], ["O", 0.0772, 0.7311, 0.7839], ["O", 0.639, 0.3438, 0.5984], ["O", 0.3681, 0.1453, 0.7302], ["O", 0.2412, 0.3056, 0.7831], ["O", 0.4474, 0.1663, 0.7978], ["Ti", 0.976, 0.3844, 0.5492], ["Hf", 0.5617, 0.0659, 0.8249], ["O", 0.4052, 0.2996, 0.8751], ["O", 0.8706, 0.9264, 0.6568], ["Hf", 0.6821, 0.1536, 0.9127], ["O", 0.5894, 0.1849, 0.6818], ["O", 0.5072, 0.8636, 0.9304], ["O", 0.7073, 0.011, 0.9484], ["O", 0.1165, 0.4384, 0.5509], ["Hf", 0.5865, 0.233, 0.552], ["Hf", 0.8071, 0.7029, 0.8286], ["O", 0.6791, 0.0112, 0.8687], ["O", 0.291, 0.8169, 0.5959], ["O", 0.5262, 0.4554, 0.8071], ["Ti", 0.8616, 0.658, 0.6884], ["O", 0.6216, 0.0822, 0.768], ["Ti", 0.8497, 0.4813, 0.781], ["Hf", 0.6595, 0.9836, 0.5653], ["Ti", 0.9269, 0.0534, 0.6285], ["O", 0.4447, 0.1518, 0.5269], ["O", 0.9174, 0.3954, 0.8738], ["O", 0.3127, 0.3728, 0.4967], ["O", 0.8479, 0.83, 0.5063], ["O", 0.1839, 0.511, 0.7783], ["O", 0.4972, 0.4204, 0.6602], ["O", 0.6489, 0.9506, 0.633], ["O", 0.1892, 0.6885, 0.717], ["Hf", 0.1065, 0.1124, 0.5475], ["O", 0.2579, 0.9915, 0.6568], ["O", 0.8655, 0.7616, 0.5904], ["O", 0.9704, 0.75, 0.7025], ["Ti", 0.9279, 0.8708, 0.5474], ["Hf", 0.4407, 0.7842, 0.8086], ["O", 0.3846, 0.3044, 0.9511], ["O", 0.7166, 0.5887, 0.5861], ["O", 0.292, 0.6936, 0.8023], ["Ti", 0.4048, 0.1745, 0.9102], ["Ti", 0.1105, 0.3665, 0.7981], ["O", 0.9876, 0.9519, 0.84], ["O", 0.933, 0.6095, 0.642], ["O", 0.6881, 0.4553, 0.8766], ["Hf", 0.5883, 0.6709, 0.5597], ["O", 0.6169, 0.2163, 0.8588], ["O", 0.4331, 0.0705, 0.8697], ["Ti", 0.1003, 0.6408, 0.5484], ["O", 0.2634, 0.0172, 0.565], ["Hf", 0.3105, 0.9926, 0.7165], ["O", 0.8834, 0.3777, 0.9752], ["Hf", 0.0783, 0.05, 0.7976], ["Ti", 0.3315, 0.6561, 0.585], ["Ti", 0.5905, 0.5549, 0.7735], ["O", 0.1713, 0.6377, 0.6065], ["O", 0.891, 0.8451, 0.979], ["O", 0.0312, 0.2255, 0.812], ["O", 0.157, 0.6387, 0.9977], ["O", 0.3171, 0.5001, 0.8649], ["Ti", 0.5486, 0.0647, 0.6517], ["O", 0.1981, 0.0808, 0.7554], ["Ti", 0.5243, 0.1589, 0.7392], ["Hf", 0.9981, 0.5431, 0.8773], ["O", 0.2923, 0.5095, 0.952], ["Hf", 0.2749, 0.9898, 0.8714], ["O", 0.0588, 0.0171, 0.5971], ["O", 0.6397, 0.5036, 0.7254], ["O", 0.0037, 0.2387, 0.5524], ["Hf", 0.0611, 0.5845, 0.7491], ["O", 0.7502, 0.7374, 0.666], ["O", 0.1365, 0.6509, 0.8624], ["O", 0.4298, 0.1005, 0.6176], ["Hf", 0.8746, 0.7467, 0.9269], ["O", 0.5043, 0.4712, 0.9055], ["O", 0.4299, 0.3078, 0.5753], ["O", 0.2275, 0.2264, 0.5683], ["O", 0.5259, 0.6841, 0.7719], ["O", 0.6298, 0.1244, 0.5942], ["Hf", 0.5524, 0.3708, 0.8564], ["O", 0.1639, 0.8968, 0.7221], ["O", 0.8276, 0.9669, 0.5795], ["O", 0.2873, 0.0828, 0.9253], ["Hf", 0.6117, 0.3641, 0.6949], ["Ti", 0.1671, 0.6309, 0.9417], ["O", 0.0573, 0.78, 0.5508], ["O", 0.9561, 0.5745, 0.5498], ["Ti", 0.2091, 0.7887, 0.7605], ["O", 0.9807, 0.9935, 0.7546], ["O", 0.5576, 0.299, 0.7461], ["Ti", 0.3658, 0.8769, 0.5471], ["Ti", 0.8372, 0.9622, 0.8426], ["O", 0.6984, 0.5119, 0.9567], ["O", 0.1001, 0.6294, 0.489], ["Ti", 0.364, 0.4287, 0.9139], ["Hf", 0.1026, 0.67, 0.6614], ["O", 0.0045, 0.9917, 0.5213], ["Ti", 0.4157, 0.7548, 0.9039], ["O", 0.0984, 0.8383, 0.6468]]}, "structure_after_r2scan": {"lattice_angstrom": [[12.219, 0.0, 0.0], [0.0, 12.219, 0.0], [0.0, 0.0, 32.572]], "sites_fractional": [["In", 0.0344, 0.0119, 0.459], ["In", 0.2481, 0.2466, 0.4605], ["In", 0.9978, 0.5084, 0.4625], ["In", 0.2436, 0.7088, 0.4743], ["In", 0.5059, 0.0242, 0.4826], ["In", 0.7866, 0.2791, 0.471], ["In", 0.537, 0.508, 0.4789], ["In", 0.7367, 0.7471, 0.4648], ["As", 0.122, 0.3779, 0.4184], ["As", 0.3852, 0.1192, 0.4231], ["As", 0.1382, 0.8579, 0.4216], ["As", 0.388, 0.6102, 0.4279], ["As", 0.6348, 0.3777, 0.4244], ["As", 0.8782, 0.127, 0.4244], ["As", 0.6124, 0.8876, 0.4269], ["As", 0.8673, 0.6289, 0.4191], ["In", 0.9978, 0.2492, 0.3741], ["In", 0.2519, 0.9964, 0.3758], ["In", 0.0009, 0.753, 0.3745], ["In", 0.2556, 0.5029, 0.3758], ["In", 0.5041, 0.253, 0.3764], ["In", 0.7467, 0.9991, 0.3772], ["In", 0.4974, 0.7505, 0.3784], ["In", 0.7474, 0.4991, 0.3735], ["As", 0.125, 0.125, 0.3282], ["As", 0.375, 0.375, 0.3282], ["As", 0.125, 0.625, 0.3282], ["As", 0.375, 0.875, 0.3282], ["As", 0.625, 0.125, 0.3282], ["As", 0.875, 0.375, 0.3282], ["As", 0.625, 0.625, 0.3282], ["As", 0.875, 0.875, 0.3282], ["In", 0.0, 0.0, 0.2813], ["In", 0.25, 0.25, 0.2813], ["In", 0.0, 0.5, 0.2813], ["In", 0.25, 0.75, 0.2813], ["In", 0.5, 0.0, 0.2813], ["In", 0.75, 0.25, 0.2813], ["In", 0.5, 0.5, 0.2813], ["In", 0.75, 0.75, 0.2813], ["As", 0.125, 0.375, 0.2345], ["As", 0.375, 0.125, 0.2345], ["As", 0.125, 0.875, 0.2345], ["As", 0.375, 0.625, 0.2345], ["As", 0.625, 0.375, 0.2345], ["As", 0.875, 0.125, 0.2345], ["As", 0.625, 0.875, 0.2345], ["As", 0.875, 0.625, 0.2345], ["In", 0.0, 0.25, 0.1876], ["In", 0.25, 0.0, 0.1876], ["In", 0.0, 0.75, 0.1876], ["In", 0.25, 0.5, 0.1876], ["In", 0.5, 0.25, 0.1876], ["In", 0.75, 0.0, 0.1876], ["In", 0.5, 0.75, 0.1876], ["In", 0.75, 0.5, 0.1876], ["As", 0.125, 0.125, 0.1407], ["As", 0.375, 0.375, 0.1407], ["As", 0.125, 0.625, 0.1407], ["As", 0.375, 0.875, 0.1407], ["As", 0.625, 0.125, 0.1407], ["As", 0.875, 0.375, 0.1407], ["As", 0.625, 0.625, 0.1407], ["As", 0.875, 0.875, 0.1407], ["In", 0.0028, 0.0, 0.092], ["In", 0.2559, 0.2438, 0.0926], ["In", 0.0007, 0.5, 0.0948], ["In", 0.2522, 0.7549, 0.091], ["In", 0.4925, 0.0044, 0.0909], ["In", 0.7486, 0.2445, 0.0933], ["In", 0.5005, 0.5004, 0.0945], ["In", 0.75, 0.7471, 0.094], ["As", 0.1209, 0.3687, 0.0498], ["As", 0.3763, 0.1317, 0.0384], ["As", 0.1422, 0.8981, 0.0418], ["As", 0.3951, 0.6375, 0.0465], ["As", 0.6135, 0.364, 0.0478], ["As", 0.8713, 0.1205, 0.0447], ["As", 0.6232, 0.8715, 0.0468], ["As", 0.8816, 0.6275, 0.0475], ["In", 0.9864, 0.2629, 0.9995], ["In", 0.2085, 0.0691, 0.9876], ["In", 0.0191, 0.7576, 0.0044], ["In", 0.2512, 0.5076, 0.0151], ["In", 0.5052, 0.2579, 0.9864], ["In", 0.7815, 0.9576, 0.0024], ["In", 0.5312, 0.7462, 0.9905], ["In", 0.7633, 0.4792, 0.0112], ["O", 0.3295, 0.4835, 0.5948], ["O", 0.7695, 0.3318, 0.8013], ["O", 0.8738, 0.402, 0.5921], ["O", 0.4779, 0.6133, 0.608], ["Hf", 0.5994, 0.5729, 0.9104], ["Hf", 0.7754, 0.3798, 0.9224], ["O", 0.916, 0.7079, 0.8665], ["O", 0.2955, 0.8558, 0.5009], ["Hf", 0.8548, 0.2395, 0.8392], ["O", 0.4266, 0.7289, 0.5498], ["O", 0.9996, 0.0582, 0.6719], ["O", 0.0653, 0.493, 0.924], ["O", 0.8408, 0.5571, 0.9152], ["O", 0.0808, 0.1572, 0.9688], ["O", 0.4611, 0.995, 0.6962], ["O", 0.2534, 0.6264, 0.5379], ["O", 0.7613, 0.3481, 0.6702], ["O", 0.3424, 0.8317, 0.8617], ["O", 0.8088, 0.8709, 0.8962], ["O", 0.6822, 0.2984, 0.5178], ["O", 0.8121, 0.0852, 0.8274], ["O", 0.4917, 0.9367, 0.5414], ["Ti", 0.756, 0.8293, 0.6262], ["Hf", 0.6408, 0.8692, 0.9132], ["Ti", 0.2721, 0.1598, 0.784], ["O", 0.2643, 0.6961, 0.9229], ["Ti", 0.1789, 0.9133, 0.6169], ["O", 0.9152, 0.3831, 0.4966], ["Hf", 0.9924, 0.9156, 0.7018], ["O", 0.6286, 0.6515, 0.4988], ["O", 0.6462, 0.275, 0.946], ["Hf", 0.4953, 0.443, 0.603], ["O", 0.8377, 0.5875, 0.7397], ["O", 0.9532, 0.411, 0.7654], ["O", 0.0832, 0.4212, 0.8429], ["O", 0.4809, 0.64, 0.9444], ["Ti", 0.3526, 0.1321, 0.5749], ["O", 0.7982, 0.2117, 0.8989], ["O", 0.3292, 0.8452, 0.758], ["O", 0.0136, 0.7062, 0.9399], ["O", 0.0061, 0.5455, 0.6966], ["O", 0.8411, 0.1699, 0.6203], ["O", 0.512, 0.8895, 0.8125], ["Ti", 0.2038, 0.5486, 0.8295], ["O", 0.6876, 0.7435, 0.9525], ["Ti", 0.7785, 0.3073, 0.619], ["O", 0.5222, 0.4988, 0.5419], ["O", 0.5027, 0.1227, 0.9401], ["O", 0.6537, 0.8056, 0.5762], ["O", 0.8955, 0.5583, 0.8136], ["O", 0.7732, 0.8349, 0.8089], ["O", 0.4704, 0.6671, 0.8629], ["O", 0.6855, 0.6975, 0.8777], ["Ti", 0.8535, 0.6026, 0.588], ["O", 0.1578, 0.8945, 0.8133], ["O", 0.6918, 0.5588, 0.8055], ["Hf", 0.0635, 0.7954, 0.8501], ["O", 0.644, 0.0772, 0.517], ["O", 0.2006, 0.097, 0.8322], ["O", 0.1331, 0.8796, 0.8935], ["Hf", 0.2693, 0.373, 0.5555], ["O", 0.1447, 0.1274, 0.4886], ["O", 0.054, 0.7222, 0.7867], ["O", 0.6367, 0.3328, 0.5984], ["O", 0.3389, 0.1322, 0.7294], ["O", 0.2065, 0.2902, 0.7807], ["O", 0.4187, 0.1421, 0.7971], ["Ti", 0.9731, 0.3745, 0.5497], ["Hf", 0.5365, 0.0454, 0.8239], ["O", 0.3789, 0.2773, 0.8748], ["O", 0.8591, 0.9168, 0.6555], ["Hf", 0.6581, 0.1341, 0.9129], ["O", 0.5831, 0.1702, 0.6825], ["O", 0.4856, 0.846, 0.9324], ["O", 0.6877, 0.9962, 0.9493], ["O", 0.1135, 0.4305, 0.5521], ["Hf", 0.5789, 0.2234, 0.5523], ["Hf", 0.782, 0.6848, 0.8293], ["O", 0.6507, 0.9902, 0.8695], ["O", 0.2837, 0.8079, 0.597], ["O", 0.4962, 0.4317, 0.8088], ["Ti", 0.862, 0.6366, 0.6873], ["O", 0.5984, 0.074, 0.7684], ["Ti", 0.8027, 0.4607, 0.7768], ["Hf", 0.6524, 0.9754, 0.5663], ["Ti", 0.9169, 0.0427, 0.6274], ["O", 0.4355, 0.1432, 0.5282], ["O", 0.8911, 0.3772, 0.875], ["O", 0.3131, 0.3627, 0.4995], ["O", 0.8464, 0.8232, 0.5048], ["O", 0.1453, 0.4971, 0.7779], ["O", 0.5113, 0.4223, 0.663], ["O", 0.637, 0.937, 0.6339], ["O", 0.1674, 0.6674, 0.7187], ["Hf", 0.1031, 0.1035, 0.5481], ["O", 0.2439, 0.9766, 0.6582], ["O", 0.8558, 0.7563, 0.5873], ["O", 0.9521, 0.7473, 0.7011], ["Ti", 0.9232, 0.8641, 0.5465], ["Hf", 0.4197, 0.7602, 0.8087], ["O", 0.3589, 0.2826, 0.951], ["O", 0.709, 0.5779, 0.5861], ["O", 0.2683, 0.6734, 0.8033], ["Ti", 0.3807, 0.151, 0.9098], ["Ti", 0.0761, 0.3521, 0.7952], ["O", 0.9644, 0.9338, 0.8399], ["O", 0.9353, 0.61, 0.635], ["O", 0.6605, 0.4323, 0.8783], ["Hf", 0.5825, 0.6621, 0.5599], ["O", 0.5913, 0.1948, 0.859], ["O", 0.4078, 0.0476, 0.8688], ["Ti", 0.0956, 0.6318, 0.55], ["O", 0.256, 0.0084, 0.5662], ["Hf", 0.2902, 0.9757, 0.7178], ["O", 0.8622, 0.3663, 0.9762], ["Hf", 0.0534, 0.036, 0.799], ["Ti", 0.3262, 0.6444, 0.587], ["Ti", 0.568, 0.5248, 0.7764], ["O", 0.1681, 0.6262, 0.6095], ["O", 0.8782, 0.8348, 0.9782], ["O", 0.0013, 0.2089, 0.8113], ["O", 0.1391, 0.6273, 0.9957], ["O", 0.2868, 0.4774, 0.8646], ["Ti", 0.5388, 0.0487, 0.653], ["O", 0.1757, 0.0598, 0.7567], ["Ti", 0.4966, 0.1415, 0.7377], ["Hf", 0.9705, 0.524, 0.8765], ["O", 0.2677, 0.49, 0.9516], ["Hf", 0.2507, 0.968, 0.8682], ["O", 0.0507, 0.0062, 0.5971], ["O", 0.6658, 0.453, 0.7393], ["O", 0.9998, 0.2294, 0.5536], ["Hf", 0.015, 0.5784, 0.756], ["O", 0.7503, 0.7148, 0.6613], ["O", 0.1115, 0.6311, 0.863], ["O", 0.4188, 0.0857, 0.6202], ["Hf", 0.8502, 0.7291, 0.9276], ["O", 0.4749, 0.4495, 0.9061], ["O", 0.4264, 0.2972, 0.5785], ["O", 0.2224, 0.2179, 0.5704], ["O", 0.5003, 0.6522, 0.7719], ["O", 0.6174, 0.1136, 0.5955], ["Hf", 0.5263, 0.3473, 0.8579], ["O", 0.1454, 0.8787, 0.7229], ["O", 0.8206, 0.9595, 0.5782], ["O", 0.264, 0.0607, 0.9248], ["Hf", 0.6087, 0.3387, 0.6964], ["Ti", 0.1431, 0.6121, 0.9392], ["O", 0.053, 0.7716, 0.5529], ["O", 0.9516, 0.566, 0.5474], ["Ti", 0.1892, 0.7677, 0.7604], ["O", 0.9599, 0.98, 0.7548], ["O", 0.518, 0.2856, 0.7426], ["Ti", 0.3592, 0.8666, 0.5485], ["Ti", 0.8131, 0.9438, 0.8439], ["O", 0.6736, 0.4978, 0.9567], ["O", 0.0976, 0.624, 0.4906], ["Ti", 0.3349, 0.4044, 0.9139], ["Hf", 0.0887, 0.6625, 0.6625], ["O", 0.0018, 0.9845, 0.521], ["Ti", 0.3955, 0.7364, 0.9045], ["O", 0.088, 0.8243, 0.6465]]}, "definitions": "The barrier for holes is the channel's valence edge less the insulator's, and that for electrons is the insulator's conduction edge less the channel's. By our own rule, the glass's valence edge passes over one filled level for every 20 anions, which in oxides usually puts it 0.2 to 0.7 eV under the highest, and with nitrogen can put it further. Its conduction edge passes over up to as many empty levels that are spread over fewer than ten atoms.", "run_times": ["r²SCAN and HSE06 on the channel's crystal in our DFT code (8 atoms): 52 s on 16 vCPUs (AMD EPYC).", "melt, quench and vibrations of the glass with PET-MAD, 6 runs (102 atoms): 2,140 to 2,190 s each on 4 vCPUs (AMD EPYC).", "r²SCAN relaxation of the glass in our DFT code, 6 runs (102 atoms): 198 to 529 s each on 16 vCPUs (AMD EPYC, Intel Xeon).", "levels of the glass in our DFT code, once with HSE06 and twice with dielectric-dependent PBE0, 6 runs (102 atoms): 435 to 1,007 s each on 16 vCPUs (AMD EPYC, Intel Xeon).", "melt and quench of the insulator on the channel with PET-MAD, 10 runs (250 atoms): 838 to 1,617 s each on 16 vCPUs (AMD EPYC, Intel Xeon).", "r²SCAN relaxation of the stack in our DFT code, 10 runs (250 atoms): 435 to 1,362 s each on 16 vCPUs (AMD EPYC, Intel Xeon)."]}